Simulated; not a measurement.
{"formula": "Mg2Ge3O8", "space_group": "C2/m", "property": "point defect", "of": {"defect": "F on O's site", "site": ["O", "8j", 0.1135, 0.2262, 0.8697]}, "method": {"name": "r²SCAN supercell at one k-point, searched from several starting structures in PBEsol, corrected for its size, and set against HSE06's band edges", "program": "VASP 6.6.1, with our DFT code for the band edges and the permittivity, and pydefect 0.10.1 for the correction", "known_error": "Twenty donors' levels were 0.15 eV from measured ones on average, but the seven deeper than 0.1 eV were 0.4 off and the worst 1.4; formation energies were 0.5 eV off for Schottky and Frenkel pairs, nearly all in halides, and a like calculation of neutral oxygen vacancies was 0.8 eV off."}, "notes": ["The remaining notes are on the crystal's structure and ground state.", "The gap in r²SCAN is typically 20 to 30% too narrow, by our tests."], "caution": "Some of these results are doubtful; see the notes after them.", "structure": {"cell": {"a": 9.912, "b": 5.691, "c": 4.882, "beta": 102.67}, "sites": [["Mg", "4i", 0.2874, 0, 0.8953], ["Ge", "2a", 0, 0, 0], ["Ge", "4h", 0, 0.2603, 0.5], ["O", "4i", 0.0999, 0, 0.3728], ["O", "4i", 0.3946, 0, 0.5992], ["O", "8j", 0.1135, 0.2262, 0.8697]], "relaxed_in": "r²SCAN", "starting_structure": "a calculated one from the Alexandria database"}, "values": {"host_band_gap_eV": 5.32, "stable_charges": null, "transition_levels": [{"charges": "+1/0", "above_valence_band_eV": null, "below_conduction_band_eV": null}, {"charges": "0/-1", "above_valence_band_eV": null, "below_conduction_band_eV": null}], "formation_energy_with_fermi_level_at_valence_band_top_eV": {"+1": -2.42, "0": null, "-1": 7.17}, "formation_energy_with_fermi_level_in_mid_gap_eV": 0.24, "growth_for_these_energies": {"favours_the_defect": "most", "chemical_potentials_from_elements_at_0_K_eV": {"F": -3.97, "O": -2.73}, "in_equilibrium_with": ["the phases into which the crystal would decompose, in its place", "elemental Ge", "solid GeO₂ from the Materials Project", "solid MgGeO₃ from the Materials Project", "solid MgF₂ from the Materials Project"]}, "unpaired_electrons": {"+1": 0, "0": 1, "-1": 0}}, "ground_state": {"method": "r²SCAN", "program": "our DFT code", "energy_above_hull_meV_per_atom": 37, "magnetic_order": "none"}, "notes_on_the_results": {"notes": ["Charges from +1 to −1 were calculated, in a supercell of 78 atoms whose images lie 9.8 Å apart. There, at one mean-value k-point, away from Γ, VASP relaxed 13 defect structures with PBEsol, and then, with r²SCAN, the best at each charge that the defect held. A relaxation stops, often at its first step in the second functional, once it is predicted to gain under 4 meV more in the first or 8 meV in the second, and that gain is counted. One that runs out of steps may have up to 50 meV left. The size correction (after Kumagai and Oba) uses a static permittivity of 7.5 to 10.8 by axis. Of three sites it is on the one that is lowest at a charge of +1, by 0.04 and 0.33 eV in PBEsol. Its other charges were started only there, and on another site its levels may differ.", "Aligned by the mean electrostatic potential, HSE06's valence-band top lies 0.87 eV below r²SCAN's, and its conduction-band bottom 0.32 eV above r²SCAN's, whose gap is 4.13 eV with the supercell's settings. Unless it is said below, a deep level stays put while those edges move, so its depth changes by that edge's shift.", "The charges' crossing (+1/−1) lies 4.80 eV above the valence-band top.", "At a charge of +1, it has 2 Mg at 2.08 to 2.19 Å and 2 Ge at 2.13 to 2.16 Å, where O had 2 Ge at 1.91 Å and 2 Mg at 2.05 to 2.13 Å. At a charge of −1, it has 2 Mg at 1.89 to 1.95 Å and 1 Ge at 2.27 Å, where O had 2 Ge at 1.91 Å and 2 Mg at 2.05 to 2.13 Å (of which 1 Ge is now 2.62 Å away), and lies 0.7 Å off the site, and one O atom has moved 0.7 Å away from the defect's site. At a charge of 0 the defect has the localised electron. 40% of its orbital is on one Ge, with 43% in all on four O nearby. The Ge's 5 bonds to O, of 1.82 to 1.93 Å, lengthen by between 0.03 and 0.28 Å, and its bond to F, of 2.16 Å, lengthens by 0.32 Å.", "These energies put the crystal 37 meV per atom above its competing phases of other formulas, so it is taken as level with them, which narrows the chemical potentials' range or fixes them.", "The following capture's numbers are only for information, and aren't settled, since the energy of one of its two charges isn't. At a charge of 0 the defect can capture a hole from the valence-band top, which frees 4.44 eV. The atoms then move, by 2.6 amu^½ Å in mass-weighted distance, and give 1.96 eV to phonons, so the emission peaks at 2.48 eV. Of that relaxation, 0.41 eV is the correction for the cell's size, mostly for the ions' polarisation beyond it. The motion and its forces are only those within the cell. By the forces that set off that motion, the phonons' mean energy is 59 meV, and so the Huang–Rhys factor is 33. That makes the band 0.80 eV wide at half its height in the cold, and 0.89 eV at 300 K. The two states' parabolas cross 0.78 eV up, which is the classical barrier to capture without light. Any error in HSE06's gap passes into these energies.", "At a charge of 0 the electron is loosely trapped. In our tests such ones came out up to 1.1 eV deeper than in HSE06, so that charge's energy and levels aren't settled.", "These numbers aren't settled, and are only for information. The charges that came out stable are +1, 0 and −1. With the Fermi level at the valence-band top, the formation energy came out at 2.02 eV at a charge of 0. A localised carrier's energy is from an orbital of the distorted cell without it, and moves with its band edge from r²SCAN to HSE06. Counted from the valence-band top, the runs put the level (+1/0) at 4.44 eV and the level (0/−1) at 5.15 eV.", "F₂ and O₂ are taken as no richer than at 1000 K and 1 bar, and all else is at 0 K. With the Fermi level less than 2.42 eV above the valence-band top its energy is below zero, so it would form until it had pushed the Fermi level back.", "Only the nearest neighbours are listed, so longer bonds may be left out. HSE06 often makes so wide a gap too narrow, by a few tenths of an eV or, in the widest, by over 2 eV, so levels may lie further from one edge or both than is given, and one just inside the true gap may be missed. The edges' error also passes into the formation energies of charged states, and of those with a shallow or localised carrier."]}, "run_times": {"this_property": ["Our DFT code, r²SCAN single point (13 atoms, 64 k-points): 5 s on 4 vCPUs (AMD EPYC 9R45).", "Our DFT code, HSE06 single point with band energies (13 atoms, 48 k-points, bands at 1 k-point): 29 s on 16 vCPUs (AMD EPYC).", "Our DFT code, r²SCAN single point with band energies (13 atoms, 150 k-points, bands at 4 k-points): 8 s on 4 vCPUs (Intel Xeon Platinum 8488C).", "Our DFT code, r²SCAN DFPT Γ-point phonons, permittivity and Born charges with their ground state (13 atoms, 64 k-points, further k-points of its own for the field's response): 82 s on 4 vCPUs (Intel Xeon Platinum 8259CL).", "pydefect, finite-size charge corrections, 18 runs: 2 to 3 s each on 4 vCPUs (AMD EPYC), summing to 39 s.", "Its runs, timed or not, include those on the perfect crystal, and any on an element, but not those behind its hull of competing phases."]}}